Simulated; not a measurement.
{"material": "amorphous Ge₀.₇Zr₀.₃O₂ on monolayer WS₂", "family": "amorphous insulators on monolayer channels", "design": {"channel": "WS2", "host": "Ge", "guest": "Zr", "share": 0.3, "nitrogen": 0}, "what": "one periodic stack of amorphous Ge₀.₇Zr₀.₃O₂ and monolayer WS₂, with two interfaces", "formula": "W12Zr12Ge28H8O84S24", "method": "A stack is periodic, with one perfect trigonal prismatic sheet of 12 formula units between the two faces of a film of the insulator. The film was melted and quenched alone by the learned potential PET-MAD, with every mass set to 25 u, and four hydrogens on each face, which extra anions balance (two H₂O in an oxide). Restraints kept it within 21 Å, the anions apart, and each hydrogen on an anion near its face. That potential, with D3's dispersion, laid the sheet on the film and set the stack's height. Then r²SCAN+rVV10 relaxed its atoms for up to about eight steps at Γ, and r²SCAN at one other k-point lined up the sheet and the film's middle by the potentials at their atoms. The insulator's edges are medians over 6 cells of the glass alone, which PET-MAD quenched and r²SCAN relaxed. They are from PBE0 with 1/ε∞ of exact exchange, in one snapshot of PET-MAD's zero-point and 300 K vibrations. The sheet is cut from the 2H crystal, as r²SCAN+rVV10 relaxes that. Its edges are the free sheet's in HSE06, each moved as spin–orbit coupling moves r²SCAN's. The code is our DFT code, but for the crystal, the spin–orbit shifts and the glass's ε∞, which are VASP's.", "check_against_measurements": {"summary": "This method failed its check, against 20 barriers for holes by photoemission on MoS₂ and WS₂ of one or more layers. A change of insulator was 1.31 eV off (root mean square), where 0.5 was allowed and predicting no change gives 1.28. The values were 1.0 eV off, and the worst, one each of TiO₂ and ZnO, 2.5 eV. Three changes of channel on silica were 0.95 eV off, against 0.57. Six conduction edges by internal photoemission were from 0.4 eV too low to 1.4 eV too high. These figures are from before hydrogen was tethered to the anions in the melt. The channel's gap, which the barrier for electrons subtracts, is unchecked, as are the density, the permittivity and the bonds.", "properties": {}}, "caveats": ["The barriers rest on the dipoles of the film's faces, which the potential and the assumed amount of hydrogen set, and the standard errors leave that out. The potential feels no long-range field, and nothing keeps a film unpolarised. So a stack's barriers are for the film's middle, between faces whose own can differ by 2 eV. An insulator that is grown on a sheet may meet it quite differently, and its screening of the sheet's gap isn't included.", "A stack has a gap if r²SCAN gives it over 0.3 eV at its one k-point. The others are averaged in, and the mean is unsound if they are the majority.", "By our own rule, a cell is partly crystallised if its cations' strongest Bragg peak is over half a perfect crystal's. Glassy ones have 0.15 to 0.4 of it, and some lie between.", "The hybrid's gaps of these glasses can miss those of real films by about 2 eV either way. Silica's is 9.9 eV against a measured 8.9 (Afanas'ev and Stesmans, 2000).", "The quick quench leaves defects in some films, such as molecules of water, or silicon with under four anions."], "this_stack": {"electron_barrier_ev": 1.017, "hole_barrier_ev": 3.233, "r2scan_gap_at_one_k_point_ev": 2.434}, "mean_of_all_stacks": {"electron_barrier_ev": 0.662, "hole_barrier_ev": 3.59, "percent_with_a_gap": 100.0}, "partly_crystallised": false, "strongest_bragg_peak_of_the_cations": 0.225, "closest_pair_across_without_hydrogen": {"atoms": "S–O", "angstrom": 2.94}, "hydrogens_on_no_anion": 0, "quench_ps": 13.8, "structure_from_learned_potential": {"lattice_angstrom": [[10.97, 0.0, 0.0], [-5.485, 9.5, 0.0], [0.0, 0.0, 25.776]], "sites_fractional": [["W", 0.1654, 0.6754, 0.0655], ["S", 0.8323, 0.3419, 0.0051], ["S", 0.8324, 0.3426, 0.1265], ["W", 0.3319, 0.0089, 0.0657], ["S", 0.9986, 0.6754, 0.0051], ["S", 0.9986, 0.6744, 0.1259], ["W", 0.1651, 0.1752, 0.0659], ["S", 0.8336, 0.842, 0.0062], ["S", 0.8311, 0.8416, 0.1256], ["W", 0.3312, 0.5083, 0.0655], ["S", 0.9987, 0.175, 0.005], ["S", 0.9989, 0.1756, 0.1267], ["W", 0.4988, 0.8436, 0.0656], ["S", 0.1652, 0.5086, 0.0049], ["S", 0.1656, 0.5094, 0.1263], ["W", 0.4984, 0.3418, 0.0653], ["S", 0.1653, 0.0087, 0.0051], ["S", 0.166, 0.0093, 0.1268], ["W", 0.6644, 0.6743, 0.0657], ["S", 0.3314, 0.3418, 0.0049], ["S", 0.333, 0.343, 0.1261], ["W", 0.8326, 0.01, 0.0658], ["S", 0.4986, 0.677, 0.0055], ["S", 0.4973, 0.6761, 0.1255], ["W", 0.6654, 0.1755, 0.0659], ["S", 0.332, 0.8423, 0.0049], ["S", 0.3318, 0.8422, 0.1262], ["W", 0.832, 0.5082, 0.0657], ["S", 0.499, 0.1754, 0.0048], ["S", 0.4986, 0.1765, 0.1263], ["W", 0.0003, 0.8423, 0.066], ["S", 0.6665, 0.5089, 0.0053], ["S", 0.6644, 0.5077, 0.1258], ["W", 0.9988, 0.3416, 0.0658], ["S", 0.6661, 0.0096, 0.0053], ["S", 0.6653, 0.0091, 0.1266], ["O", 0.8753, 0.3279, 0.4896], ["Ge", 0.5245, 0.9459, 0.2771], ["Ge", 0.6209, 0.7049, 0.3647], ["O", 0.8109, 0.1585, 0.3481], ["O", 0.0709, 0.8815, 0.4101], ["Ge", 0.1167, 0.9755, 0.3492], ["O", 0.1628, 0.3428, 0.7622], ["O", 0.0681, 0.3465, 0.6506], ["O", 0.9997, 0.236, 0.262], ["O", 0.8149, 0.1213, 0.6011], ["Zr", 0.8668, 0.0505, 0.3025], ["O", 0.7217, 0.1394, 0.7135], ["O", 0.683, 0.5771, 0.3724], ["O", 0.5524, 0.8714, 0.6452], ["O", 0.7067, 0.8575, 0.9074], ["O", 0.4739, 0.6205, 0.3231], ["O", 0.7968, 0.9698, 0.7994], ["O", 0.5862, 0.5539, 0.5243], ["Zr", 0.7452, 0.5152, 0.7973], ["O", 0.1181, 0.7815, 0.2386], ["O", 0.3889, 0.1688, 0.598], ["O", 0.7345, 0.6728, 0.6236], ["Zr", 0.5687, 0.504, 0.4489], ["O", 0.2162, 0.3829, 0.3379], ["Zr", 0.9918, 0.9353, 0.4865], ["O", 0.4691, 0.3673, 0.2763], ["Ge", 0.7099, 0.0397, 0.6572], ["O", 0.2824, 0.8179, 0.5912], ["O", 0.596, 0.2393, 0.3522], ["Ge", 0.2075, 0.7175, 0.2798], ["O", 0.4903, 0.0801, 0.2573], ["Ge", 0.6454, 0.5431, 0.6715], ["Ge", 0.1389, 0.3949, 0.28], ["O", 0.5231, 0.9554, 0.3471], ["O", 0.0843, 0.6554, 0.6646], ["O", 0.6405, 0.4153, 0.8632], ["Ge", 0.335, 0.14, 0.6635], ["O", 0.6988, 0.3514, 0.7568], ["O", 0.0136, 0.9334, 0.7772], ["O", 0.4829, 0.5468, 0.6709], ["O", 0.8737, 0.6136, 0.5515], ["Zr", 0.9698, 0.5505, 0.5043], ["O", 0.2905, 0.6172, 0.41], ["O", 0.2193, 0.6632, 0.8343], ["O", 0.2176, 0.7951, 0.3397], ["O", 0.2178, 0.0731, 0.4847], ["Ge", 0.6509, 0.1217, 0.3731], ["O", 0.3655, 0.3962, 0.4276], ["O", 0.2867, 0.2611, 0.6816], ["Ge", 0.1824, 0.6461, 0.6114], ["O", 0.3001, 0.1171, 0.3728], ["O", 0.0031, 0.0048, 0.88], ["Ge", 0.6302, 0.2368, 0.7011], ["O", 0.3784, 0.7845, 0.2556], ["Ge", 0.6831, 0.2867, 0.4739], ["O", 0.9717, 0.7862, 0.3244], ["O", 0.72, 0.6178, 0.7333], ["Ge", 0.8323, 0.9146, 0.8563], ["O", 0.9481, 0.8026, 0.6888], ["O", 0.7435, 0.7144, 0.8371], ["O", 0.2228, 0.3984, 0.8693], ["O", 0.3529, 0.9555, 0.4444], ["O", 0.2204, 0.0273, 0.2875], ["Zr", 0.8204, 0.8548, 0.7405], ["O", 0.0735, 0.5301, 0.565], ["Ge", 0.9801, 0.246, 0.482], ["O", 0.3346, 0.6244, 0.7307], ["O", 0.6118, 0.1444, 0.6354], ["Zr", 0.4385, 0.1893, 0.3047], ["Zr", 0.889, 0.6704, 0.3967], ["O", 0.5148, 0.5294, 0.9097], ["O", 0.0799, 0.9056, 0.5557], ["O", 0.6344, 0.383, 0.6598], ["Ge", 0.4498, 0.5142, 0.269], ["Ge", 0.1283, 0.745, 0.8125], ["Ge", 0.247, 0.4413, 0.4023], ["O", 0.4821, 0.0422, 0.533], ["O", 0.0576, 0.1042, 0.6149], ["O", 0.7569, 0.8598, 0.3436], ["Ge", 0.7449, 0.6613, 0.5531], ["O", 0.8298, 0.8494, 0.5508], ["Ge", 0.3492, 0.1147, 0.4382], ["Ge", 0.4564, 0.6464, 0.7799], ["O", 0.1582, 0.7381, 0.4931], ["Zr", 0.2405, 0.4087, 0.6903], ["O", 0.4418, 0.4783, 0.7917], ["Zr", 0.2715, 0.9237, 0.5314], ["O", 0.084, 0.3505, 0.4323], ["O", 0.4447, 0.1374, 0.7121], ["O", 0.4824, 0.7209, 0.841], ["O", 0.1744, 0.8927, 0.8525], ["O", 0.3078, 0.6015, 0.6364], ["O", 0.5056, 0.2682, 0.4549], ["O", 0.2888, 0.4611, 0.2383], ["O", 0.6802, 0.9606, 0.2559], ["Ge", 0.4691, 0.7087, 0.6756], ["O", 0.1009, 0.5349, 0.2814], ["O", 0.1886, 0.9661, 0.6582], ["Ge", 0.2662, 0.3418, 0.8121], ["O", 0.5914, 0.7653, 0.737], ["Ge", 0.9985, 0.2219, 0.6014], ["O", 0.8486, 0.7386, 0.4615], ["O", 0.0307, 0.0678, 0.3432], ["O", 0.6591, 0.1355, 0.4405], ["Ge", 0.9531, 0.7609, 0.2571], ["O", 0.1996, 0.8237, 0.7524], ["O", 0.6697, 0.3177, 0.5413], ["Ge", 0.1215, 0.0107, 0.8305], ["Ge", 0.5969, 0.6903, 0.8789], ["Ge", 0.1115, 0.8086, 0.6952], ["O", 0.9492, 0.6218, 0.8086], ["O", 0.82, 0.6032, 0.2338], ["O", 0.931, 0.9079, 0.241], ["O", 0.5664, 0.6817, 0.4286], ["O", 0.5927, 0.6309, 0.2285], ["O", 0.7571, 0.4678, 0.4534], ["O", 0.0717, 0.2861, 0.5409], ["Zr", 0.2276, 0.753, 0.4151], ["Ge", 0.5483, 0.1759, 0.5779], ["O", 0.9275, 0.0699, 0.471], ["O", 0.0145, 0.5982, 0.4181], ["Zr", 0.9604, 0.9043, 0.6173], ["O", 0.2642, 0.1822, 0.8232], ["O", 0.8195, 0.9553, 0.6771], ["H", 0.8998, 0.9021, 0.2052], ["H", 0.6129, 0.7269, 0.2341], ["H", 0.7314, 0.6062, 0.2321], ["H", 0.2022, 0.9525, 0.2626], ["H", 0.5597, 0.4746, 0.8957], ["H", 0.2989, 0.4283, 0.8942], ["H", 0.5853, 0.314, 0.8627], ["H", 0.1616, 0.5696, 0.848]]}, "structure_after_r2scan": {"lattice_angstrom": [[10.97, 0.0, 0.0], [-5.485, 9.5, 0.0], [0.0, 0.0, 25.776]], "sites_fractional": [["W", 0.1601, 0.684, 0.0656], ["S", 0.8267, 0.3506, 0.0049], ["S", 0.8263, 0.3505, 0.1269], ["W", 0.3264, 0.0173, 0.0657], ["S", 0.9933, 0.684, 0.0047], ["S", 0.9931, 0.6829, 0.1264], ["W", 0.1592, 0.1834, 0.0659], ["S", 0.8283, 0.8507, 0.0058], ["S", 0.8252, 0.85, 0.1258], ["W", 0.3257, 0.517, 0.0654], ["S", 0.9929, 0.1839, 0.0047], ["S", 0.9928, 0.1837, 0.1269], ["W", 0.493, 0.8517, 0.0654], ["S", 0.159, 0.5169, 0.0047], ["S", 0.1599, 0.5173, 0.1267], ["W", 0.4927, 0.3503, 0.0652], ["S", 0.1596, 0.0171, 0.0049], ["S", 0.1605, 0.0176, 0.127], ["W", 0.6586, 0.6828, 0.0655], ["S", 0.3248, 0.3493, 0.0048], ["S", 0.3267, 0.3507, 0.1264], ["W", 0.8262, 0.0182, 0.0657], ["S", 0.4925, 0.685, 0.0048], ["S", 0.4918, 0.6844, 0.1259], ["W", 0.6597, 0.1842, 0.0658], ["S", 0.326, 0.8509, 0.0045], ["S", 0.3267, 0.851, 0.1266], ["W", 0.8266, 0.517, 0.0658], ["S", 0.493, 0.1836, 0.0046], ["S", 0.4929, 0.1845, 0.1265], ["W", 0.9944, 0.8506, 0.066], ["S", 0.6612, 0.5172, 0.005], ["S", 0.6587, 0.516, 0.1262], ["W", 0.993, 0.3504, 0.0659], ["S", 0.6602, 0.0185, 0.0047], ["S", 0.6592, 0.0177, 0.1267], ["O", 0.8785, 0.3267, 0.4916], ["Ge", 0.5264, 0.9452, 0.2772], ["Ge", 0.6236, 0.7072, 0.3659], ["O", 0.814, 0.1604, 0.3471], ["O", 0.0786, 0.8843, 0.4096], ["Ge", 0.1212, 0.9758, 0.3476], ["O", 0.1696, 0.3282, 0.7589], ["O", 0.0681, 0.3414, 0.6511], ["O", 0.0014, 0.238, 0.2622], ["O", 0.8144, 0.1129, 0.602], ["Zr", 0.8698, 0.0516, 0.3017], ["O", 0.7209, 0.1338, 0.7146], ["O", 0.6872, 0.5796, 0.3732], ["O", 0.5503, 0.8688, 0.6468], ["O", 0.6994, 0.8546, 0.9064], ["O", 0.4726, 0.6149, 0.3266], ["O", 0.7971, 0.9618, 0.7987], ["O", 0.5938, 0.5534, 0.5242], ["Zr", 0.7341, 0.5062, 0.7985], ["O", 0.118, 0.7806, 0.2382], ["O", 0.3863, 0.1449, 0.5952], ["O", 0.7398, 0.6676, 0.6226], ["Zr", 0.5737, 0.5055, 0.4486], ["O", 0.2024, 0.3783, 0.3419], ["Zr", 0.0002, 0.939, 0.4858], ["O", 0.4737, 0.372, 0.2755], ["Ge", 0.7109, 0.0334, 0.6587], ["O", 0.2858, 0.8192, 0.5914], ["O", 0.5977, 0.24, 0.3514], ["Ge", 0.2087, 0.7193, 0.2797], ["O", 0.4938, 0.0799, 0.257], ["Ge", 0.6471, 0.539, 0.6708], ["Ge", 0.1382, 0.3968, 0.282], ["O", 0.5253, 0.9559, 0.3472], ["O", 0.0847, 0.6506, 0.6626], ["O", 0.6325, 0.4094, 0.8652], ["Ge", 0.3355, 0.1299, 0.6611], ["O", 0.6918, 0.3443, 0.7571], ["O", 0.0174, 0.9288, 0.7754], ["O", 0.486, 0.545, 0.6691], ["O", 0.8842, 0.6155, 0.55], ["Zr", 0.9801, 0.5523, 0.502], ["O", 0.3033, 0.6305, 0.4074], ["O", 0.2019, 0.647, 0.8406], ["O", 0.2207, 0.8019, 0.339], ["O", 0.2251, 0.0773, 0.4842], ["Ge", 0.6538, 0.1232, 0.3722], ["O", 0.3709, 0.4011, 0.4264], ["O", 0.2968, 0.2604, 0.6749], ["Ge", 0.1869, 0.6461, 0.6101], ["O", 0.3039, 0.1198, 0.3713], ["O", 0.9994, 0.9951, 0.879], ["Ge", 0.6296, 0.2314, 0.7012], ["O", 0.38, 0.783, 0.2566], ["Ge", 0.6882, 0.2887, 0.4735], ["O", 0.9745, 0.7873, 0.3243], ["O", 0.7166, 0.6116, 0.7332], ["Ge", 0.8275, 0.9063, 0.8566], ["O", 0.9458, 0.7919, 0.689], ["O", 0.7355, 0.7063, 0.8382], ["O", 0.2189, 0.3905, 0.8652], ["O", 0.3622, 0.9636, 0.4434], ["O", 0.224, 0.0302, 0.286], ["Zr", 0.8214, 0.8482, 0.7407], ["O", 0.0833, 0.5304, 0.5627], ["Ge", 0.9885, 0.2507, 0.4833], ["O", 0.3341, 0.6126, 0.7309], ["O", 0.6185, 0.1444, 0.6355], ["Zr", 0.4427, 0.1925, 0.3028], ["Zr", 0.8943, 0.6725, 0.3959], ["O", 0.505, 0.5236, 0.9104], ["O", 0.0892, 0.9102, 0.5551], ["O", 0.6314, 0.3766, 0.6596], ["Ge", 0.4529, 0.5187, 0.2697], ["Ge", 0.1188, 0.7315, 0.8143], ["Ge", 0.2549, 0.4528, 0.4033], ["O", 0.4947, 0.0347, 0.5325], ["O", 0.0564, 0.0965, 0.6186], ["O", 0.7591, 0.8609, 0.3442], ["Ge", 0.7533, 0.6606, 0.5521], ["O", 0.8377, 0.8488, 0.5504], ["Ge", 0.3539, 0.1198, 0.4365], ["Ge", 0.4583, 0.637, 0.7793], ["O", 0.1676, 0.7444, 0.4926], ["Zr", 0.2448, 0.4027, 0.6879], ["O", 0.4474, 0.4699, 0.7914], ["Zr", 0.2823, 0.9289, 0.5313], ["O", 0.1044, 0.3821, 0.4425], ["O", 0.4436, 0.1279, 0.7104], ["O", 0.4746, 0.7108, 0.8399], ["O", 0.1693, 0.8824, 0.8525], ["O", 0.3102, 0.6001, 0.636], ["O", 0.5108, 0.2714, 0.4541], ["O", 0.2893, 0.4648, 0.2414], ["O", 0.6814, 0.9573, 0.2563], ["Ge", 0.4696, 0.7042, 0.6759], ["O", 0.1007, 0.5373, 0.2836], ["O", 0.1851, 0.9583, 0.6602], ["Ge", 0.2702, 0.332, 0.8107], ["O", 0.5904, 0.7594, 0.7366], ["Ge", 0.9974, 0.2131, 0.6032], ["O", 0.857, 0.7419, 0.461], ["O", 0.0329, 0.0663, 0.3419], ["O", 0.6669, 0.1399, 0.4396], ["Ge", 0.9527, 0.7593, 0.2568], ["O", 0.194, 0.8044, 0.7534], ["O", 0.6676, 0.3154, 0.5408], ["Ge", 0.1194, 0.0019, 0.8302], ["Ge", 0.5891, 0.685, 0.8801], ["Ge", 0.1086, 0.7984, 0.6966], ["O", 0.9384, 0.6155, 0.8074], ["O", 0.817, 0.598, 0.2377], ["O", 0.9297, 0.9054, 0.241], ["O", 0.574, 0.6851, 0.4305], ["O", 0.5955, 0.6386, 0.2304], ["O", 0.7644, 0.4695, 0.4533], ["O", 0.0726, 0.2758, 0.5432], ["Zr", 0.2358, 0.7625, 0.4142], ["Ge", 0.5553, 0.1689, 0.577], ["O", 0.9416, 0.0779, 0.4679], ["O", 0.0226, 0.6035, 0.4176], ["Zr", 0.9665, 0.8974, 0.6172], ["O", 0.2656, 0.1722, 0.8238], ["O", 0.8168, 0.9473, 0.6778], ["H", 0.8932, 0.898, 0.2058], ["H", 0.6147, 0.7348, 0.2358], ["H", 0.7302, 0.6036, 0.2339], ["H", 0.2056, 0.9575, 0.2601], ["H", 0.5526, 0.4701, 0.8975], ["H", 0.2901, 0.4218, 0.8922], ["H", 0.5858, 0.3087, 0.8692], ["H", 0.1444, 0.5463, 0.8447]]}, "definitions": "The barrier for holes is the channel's valence edge less the insulator's, and that for electrons is the insulator's conduction edge less the channel's. By our own rule, the glass's valence edge passes over one filled level for every 20 anions, which in oxides usually puts it 0.2 to 0.7 eV under the highest, and with nitrogen can put it further. Its conduction edge passes over up to as many empty levels that are spread over fewer than ten atoms.", "run_times": ["r²SCAN and HSE06 on the channel in our DFT code, 2 runs (3 to 12 atoms): 22 to 28 s each on 16 vCPUs (AMD EPYC, Intel Xeon).", "melt, quench and vibrations of the glass with PET-MAD, 6 runs (111 atoms): 2,036 to 2,471 s each on 4 vCPUs (AMD EPYC).", "r²SCAN relaxation of the glass in our DFT code, 6 runs (111 atoms): 193 to 718 s each on 16 vCPUs (AMD EPYC, Intel Xeon).", "levels of the glass in our DFT code, once with HSE06 and twice with dielectric-dependent PBE0, 6 runs (111 atoms): 294 to 1,999 s each on 16 vCPUs (AMD EPYC, Intel Xeon).", "melt and quench of the film with PET-MAD, 16 runs (132 atoms): 1,070 to 3,386 s each on 4 vCPUs (AMD EPYC, Intel Xeon).", "relaxation of the sheet on the film with PET-MAD and D3, 16 runs (168 atoms): 428 to 633 s each on 4 vCPUs (AMD EPYC).", "r²SCAN+rVV10 relaxation of the stack in our DFT code, 16 runs (168 atoms): 68 to 297 s each on 16 vCPUs (AMD EPYC, Intel Xeon)."]}